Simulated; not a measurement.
{"formula": "Sr2Ir2Sn", "space_group": "C2/c", "property": "orbital make-up of the electronic states", "method": {"name": "r²SCAN, with Löwdin's projections of the states", "program": "our DFT code", "known_error": "In our tests on 61 crystals, our DFT code and VASP agreed within 0.05 eV on a centre and 1 point on a share nine times in ten, but another choice of orbitals often changes a share by 10 to 60% of itself, and typically moves a centre by 0.1 eV, or by 0.3 for an early metal's d and 0.7 for a metal's p."}, "notes": ["Our DFT code projects the states on free atoms' orbitals, made orthogonal by Löwdin's method, and our own script averages over energy, so counts and shares are approximate.", "A shell's centre is the mean energy of the middle 80% of its filled states, over all its element's atoms, and its marks are the means around their 10% and 90% points. Its count includes its share of the bonds, so a formally empty shell has one too.", "Energies are from the Fermi level, and states are counted down to −12 eV, or −17 for Sn 5s and Sn 5p. A shell may have gaps between its marks, so its centre is a mean and needn't be a level. Weight in a distant band can pull a mark far out, and the centre too.", "Densities of states are of both spins, and are converged to about 5%, except beside narrow peaks and in dips. Those at the Fermi level are averaged over about 0.1 eV, so beside a steep edge they take in its tail.", "The rest of the states lies in shells that aren't named, such as most elements' outer s, or in no orbital, as between the atoms. Most metals' empty p shells aren't projected on, so their neighbours' counts and shares take in part of that weight.", "The empty d shell of Sr is projected on for the shares, and not for the counts.", "The d shell of Sr is wide enough to take in part of the neighbours' states, so its weight at the Fermi level can be too high.", "These states are calculated without spin–orbit coupling, which would split Ir 5d and Sn 5p."], "values": {"filled_shells": {"Ir 5d": {"electrons_per_atom": 8.4, "centre_eV": -2.3, "lower_mark_eV": -3.8, "upper_mark_eV": -0.9}, "Sn 5s": {"electrons_per_atom": 1.6, "centre_eV": -7.73, "lower_mark_eV": -8.7, "upper_mark_eV": -2.9}, "Sn 5p": {"electrons_per_atom": 3.1, "centre_eV": -2.9, "lower_mark_eV": -4.9, "upper_mark_eV": -0.7}}, "states_at_the_fermi_level_per_eV_per_atom": 0.19, "mean_states_per_eV_per_atom_in_ranges_from_the_fermi_level": {"−1.5 to 0 eV": 0.7, "−0.3 to 0 eV": 0.26, "0 to 0.3 eV": 0.23, "0 to 1.5 eV": 0.51}, "shares_at_the_fermi_level_percent": {"Ir 5d": 32, "Sn 5p": 24, "Sr 4d": 24, "Sn 5s": 1, "the rest": 19}, "states_at_the_fermi_level_per_eV_per_atom_of_its_element": {"Sr 4d": 0.11, "Ir 5d": 0.15, "Sn 5s": 0.013, "Sn 5p": 0.23}}, "structure": {"cell": {"a": 10.237, "b": 6.14, "c": 8.073, "beta": 102.3}, "sites": [["Sr", "8f", 0.1459, 0.1376, 0.1421], ["Ir", "8f", 0.1445, 0.3451, 0.5086], ["Sn", "4e", 0, 0.5925, 0.25]], "relaxed_in": "r²SCAN", "starting_structure": "a calculated one from the Open Quantum Materials Database"}, "ground_state": {"method": "r²SCAN", "program": "our DFT code", "energy_above_hull_meV_per_atom": 0, "magnetic_order": "none"}, "notes_on_the_results": {"notes": ["Within 1.5 eV of the Fermi level the density of states, per eV and atom and averaged over about 0.1 eV, is highest (2.12) at the lower end of that range. Within 1.5 eV of the Fermi level it is lowest (0.15) at +0.05 eV."]}, "run_times": {"this_property": ["Our DFT code, r²SCAN single point with density of states, 2 runs (10 atoms, 245 k-points, 1,521-point k-mesh for the density of states): 50 to 53 s each on 16 vCPUs (AMD EPYC).", "Of these, the runs added for the analysis of the shells (methods run: r²SCAN) used 13 vCPU-minutes.", "Of these, the runs added for the analysis of the Fermi level (methods run: r²SCAN) used 14 vCPU-minutes.", "A calculation may also rest on runs that weren't added for it."]}}